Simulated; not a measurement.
{"formula": "Pd8Te2Se", "space_group": "C2/m", "property": "optical response and colour of a metal", "method": {"name": "r²SCAN", "program": "dft", "known_error": "In our tests on 21 metals, its reflectance near 633 nm missed the measured one by 4 percentage points in the median, but by 19 to 28 in copper, TiN and AuAl₂, and in an earlier test by 38 in VN."}, "notes": ["The spectrum is that of independent particles, without local fields or spin–orbit coupling. The free electrons' damping isn't calculated, but taken as 0.1 eV. The transitions between bands are smeared by 0.1 eV, and their lifetimes, which would smooth peaks and dips, are left out.", "A reflectance is a flat surface's at normal incidence, and the colour is that of its mirror reflection in daylight. They and ε are means over polarisations. The film is free-standing and has that mean ε, and the sunlight is AM1.5G. The sphere is far smaller than the wavelength, and a value for a range is a mean over photon energy.", "The lowest plasmon is taken as the first energy at which ε₁ rises through zero with an ε₂ under 2, or under 5 if that zero is sharp. The strongest peak of energy loss can lie far higher. Over 8 eV ε₁ often grazes zero, so the plasmon can be many eV wide, and another zero could have counted. Its energy hasn't been tested against measurement."], "values": {"unscreened_plasma_energy_of_free_electrons_eV": 3.43, "least_unscreened_plasma_energy_over_polarisations_eV": 2.64, "polarisation_of_plasmon_and_onset": "in the direction in which the crystal conducts best", "lowest_plasmon_eV": 14.32, "interband_onset_eV": null, "reflectance_percent": {"450 nm": 50, "550 nm": 52, "633 nm": 53, "650 nm": 53}, "permittivity_at_633_nm": {"ε1": -1.2, "ε2": 18}, "interband_ε2": {"0.5 eV": 67, "0.75 eV": 50, "1 eV": 40, "1.25 eV": 31, "1.5 eV": 22, "2 eV": 18, "3 eV": 12, "5 eV": 5.0}, "plasmonic_quality_−ε1/ε2_at_633_nm": 0.07, "colour_CIELAB": {"L*": 77, "a*": 0, "b*": 2, "C*": 2}, "sunlight_absorbed_by_an_opaque_piece_percent": 42, "daylight_through_a_10_nm_film_percent": 27, "width_of_hyperbolic_range_eV": 0.0, "absorption_of_a_small_sphere_in_water_um2_per_um3": {"400 to 700 nm": 17, "700 to 1350 nm": 5.6}, "mean_interband_ε2_from_800_to_2500_nm": 40}, "structure": {"cell": {"a": 14.081, "b": 4.349, "c": 7.008, "beta": 119.01}, "sites": [["Pd", "4i", 0.0732, 0, 0.4161], ["Pd", "4i", 0.1769, 0, 0.9038], ["Pd", "4i", 0.3071, 0, 0.6826], ["Pd", "4i", 0.4572, 0, 0.1456], ["Te", "4i", 0.3284, 0, 0.3321], ["Se", "2a", 0, 0, 0]], "relaxed_in": "r²SCAN", "starting_structure": "a calculated one from the Alexandria database"}, "ground_state": {"method": "r²SCAN", "program": "dft", "energy_above_hull_meV_per_atom": 48, "magnetic_order": "none"}, "notes_on_the_results": {"notes": ["The free electrons' plasma energy is 3.43 eV (4.0 along b, 3.5 at 8° from c and 2.6 nearly perpendicular to the bc plane). The plasmon is given for light polarised in the direction in which the crystal conducts best. That polarisation's ε₁ first rises through zero at 5.22 eV, but with an ε₂ of 4.9 that is too damped to count as a plasmon. With such a loss a zero counts only if its width is under a fifth of its energy, and this one's width is 3.95 eV. The lowest zero that is sharp, or has little loss, is the plasmon at 14.32 eV.", "For light polarised in the direction in which the crystal conducts best, the ε₂ of the transitions between bands is already over 1 at 0.3 eV, the lowest energy that is looked at, so no onset is given. A clear window, in which it stays under 1 just above the plasmon, is looked for only where the plasmon lies under 5 eV.", "At 633 nm, by axis, ε is −4.0 + 20i along c, −1.2 + 20i along b and 1.6 + 14i perpendicular to the bc plane. Depending on the polarisation, the reflectance runs from 46 to 58%, a contrast of 11 points by the unrounded values.", "The absorption of a small sphere of it in water has no strong, clear peak between 0.5 and 5 eV, but rises to 73 μm² per μm³ by 5 eV. The sphere's plasmon needs ε₁ near −3.5 and a small ε₂.", "From 1.35 eV to 3.99 eV, ε₁ is negative for one polarisation and positive for another, and that is the widest of several such stretches. But to count as hyperbolic it has to be larger in size than ε₂ in both, and no such range is 0.05 eV wide. Within that stretch it comes nearest at 2.52 eV, where ε is −3.9 + 17i at 6° from c and 2.6 + 12i nearly perpendicular to the bc plane."]}, "run_times": {"this_property": ["r²SCAN single point with independent-particle optics (11 atoms, 324 k-points, 162-point k-mesh for the optics, 194 bands, k·p interpolation between the k-points): 48 s on 16 vCPUs (AMD EPYC)."]}}